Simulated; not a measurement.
{"formula": "AlVO4", "space_group": "P-1", "property": "point defect", "of": {"defect": "Al vacancy", "site": ["Al", "2i", 0.4609, 0.383, 0.7101]}, "method": {"name": "HSE06 supercell at one k-point, with the atoms held where r²SCAN left them after a search in PBEsol, and corrected for its size", "program": "VASP 6.6.1, with our DFT code for the band gap and the permittivities, and pydefect 0.10.1 for the correction", "known_error": "This sort of defect wasn't checked systematically, but donors' levels deeper than 0.1 eV were 0.3 eV from measured ones on average, and anion vacancies' 0.5 eV."}, "notes": ["At a charge of −1 or above, the vacancy's holes can bond the anions around it in many ways. So further starting structures brought those anions together, or moved one towards the empty site. The most promising new structures, if any, were also relaxed in r²SCAN, and count where it finds them clearly lower. A still lower one isn't ruled out.", "Only the nearest neighbours are listed, so longer bonds may be left out.", "In such a compound of V, HSE06's gap may be too wide as well as too narrow, and the levels' depths err with it.", "The remaining notes are on the crystal's structure and ground state.", "In our tests on thirteen oxides of pentavalent V, the gap in r²SCAN was from 13% narrower than the measured one to 30% wider, and more often wider."], "caution": "Some of these results are doubtful; see the notes after them.", "values": {"host_band_gap_eV": 4.72, "stable_charges": null, "transition_levels": [{"charges": "+2/0", "above_valence_band_eV": null, "below_conduction_band_eV": null}, {"charges": "0/-1", "above_valence_band_eV": 1.85, "below_conduction_band_eV": 2.87}, {"charges": "-1/-3", "above_valence_band_eV": 2.12, "below_conduction_band_eV": 2.59}]}, "structure": {"cell": {"a": 6.523, "b": 7.744, "c": 9.12, "alpha": 96.21, "beta": 107.21, "gamma": 101.43}, "sites": [["Al", "2i", 0.0372, 0.1926, 0.4924], ["Al", "2i", 0.2509, 0.8003, 0.0918], ["Al", "2i", 0.4609, 0.383, 0.7101], ["V", "2i", 0.0029, 0.4963, 0.7552], ["V", "2i", 0.196, 0.1002, 0.8438], ["V", "2i", 0.4831, 0.1997, 0.3751], ["O", "2i", 0.0426, 0.2007, 0.9255], ["O", "2i", 0.0492, 0.0233, 0.6427], ["O", "2i", 0.0492, 0.349, 0.3522], ["O", "2i", 0.1553, 0.3684, 0.6741], ["O", "2i", 0.1594, 0.5976, 0.9319], ["O", "2i", 0.2486, 0.6353, 0.2365], ["O", "2i", 0.2529, 0.7972, 0.5326], ["O", "2i", 0.2577, 0.935, 0.9342], ["O", "2i", 0.3546, 0.2267, 0.5239], ["O", "2i", 0.3582, 0.0093, 0.246], ["O", "2i", 0.4562, 0.2427, 0.8612], ["O", "2i", 0.4778, 0.3818, 0.2852]], "relaxed_in": "r²SCAN", "starting_structure": "a calculated one from the Materials Project"}, "ground_state": {"method": "r²SCAN", "program": "our DFT code", "energy_above_hull_meV_per_atom": 0, "magnetic_order": "none"}, "notes_on_the_results": {"notes": ["Charges from +3 to −3 were calculated, in a supercell of 108 atoms whose images lie 10.7 Å apart. There, at one mean-value k-point, away from Γ, VASP relaxed 67 defect structures with PBEsol, and then, with r²SCAN, the best at each charge that the defect held. A relaxation stops, often at its first step in the second functional, once it is predicted to gain under 4 meV more in the first or 8 meV in the second, and that gain is counted. One that runs out of steps may have up to 50 meV left. The size correction (after Kumagai and Oba) uses a static permittivity of 7.8 to 9.4 by axis. Of three sites it is on the one that is lowest at a charge of −3, by 0.43 and 1.07 eV in PBEsol. Its other charges were started only there, and on another site its levels may differ.", "VASP then ran HSE06 on seven of the defect's structures and on the perfect cell, with the atoms held. Those are the states that were stable in r²SCAN or might become so, and the hybrid hasn't tested any other charge. The valence-band top is the perfect cell's highest level, moved by r²SCAN's step from its k-point to the true top, and the gap of 4.7 eV is HSE06's by our DFT code.", "At a charge of +1 its lowest structure was run only without spin, between two states that have spin. So a lower state there may have been missed, and the level that skips it isn't settled.", "A hybrid can put a charge's structures and spins in another order than r²SCAN does, and tends to favour bonds between anions. So any other one that r²SCAN had relaxed was to be repeated too, if by r²SCAN's differences of energy it would come within 0.2 eV of being stable in HSE06, or within 0.8 eV where it has more such bonds than r²SCAN's choice. That added one run, at a charge of +1. For the charge of +1, a state with one more such bond and no unpaired electron lies 0.19 eV below the first one that HSE06 ran, and takes its place. r²SCAN had put it 0.36 eV above its own choice.", "The level (0/−1) lies 1.85 eV above the valence-band top and 2.87 eV below the conduction-band bottom. (−1/−3) lies 2.12 eV above the valence-band top and 2.59 eV below the conduction-band bottom. It takes more than one electron at once, but there the charge −2 lies 0.01 eV higher, so near that a negative U isn't shown.", "At a charge of −3, its 5 nearest O (at first 1.78 to 1.90 Å away) move about 0.2 Å outwards. At a charge of −1, one O atom nearby moves 1.0 Å, and then has 1 O at 1.43 Å, while 2 other O atoms move 0.7 Å. At a charge of 0, with one unpaired electron and 82% of the atoms' spin on two O, one O atom nearby moves 1.0 Å, and then has 1 O at 1.32 Å, while 2 other O atoms move 0.5 to 0.8 Å. At a charge of +2, with one unpaired electron and 57% of the atoms' spin on one O, one O atom nearby moves 1.5 Å, into the empty site, and then has 2 O at 1.45 Å, while one other O atom moves 0.8 Å towards the site.", "At a charge of +3, HSE06 leaves a force of 2.0 eV/Å, net of any in the perfect cell, on an atom of a localised state that misses being stable by 0.27 eV, so that state might gain up to some tenths of an eV by relaxing.", "The study in r²SCAN has these doubts, which the hybrid hasn't tested. With the Fermi level at the valence-band top, V on Al's site and a distant vacancy of V together cost 3.6 eV less, so there this vacancy may turn into such a pair.", "Separate calculations, on this crystal or similar ones, suggest that, at a charge of +3 or +2, the vacancy may have a lower structure than this search found. So the values that this is estimated to change most aren't given, and others may be off by some tenths of an eV. The other values and notes are for the structures that were found, which may persist behind a barrier that wasn't calculated."]}, "run_times": {"this_property": ["Our DFT code, r²SCAN single point (36 atoms, 24 k-points): 8 s on 16 vCPUs (AMD EPYC).", "Our DFT code, HSE06 single point with band energies (36 atoms, 12 k-points, bands at 4 k-points): 3.2 min on 16 vCPUs (AMD EPYC).", "Our DFT code, r²SCAN single point with band energies (36 atoms, 60 k-points, bands at 4 k-points): 13 s on 16 vCPUs (AMD EPYC).", "Our DFT code, r²SCAN DFPT Γ-point phonons, permittivity and Born charges with their ground state (36 atoms, 24 k-points, further k-points of its own for the field's response): 1.7 min on 16 vCPUs (AMD EPYC).", "pydefect, finite-size charge corrections, 79 runs: 2 to 4 s each on 4 vCPUs, summing to 3.3 min.", "Its runs, timed or not, include those on the perfect crystal, and the semilocal search for the defect's structures."]}}